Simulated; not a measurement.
{"formula": "HfZrCo", "space_group": "Fmmm", "property": "magnetic ground state among collinear orders", "method": {"name": "r²SCAN", "program": "dft", "known_error": "On metals of V to Ni other than oxides and halides in our tests, it told rightly whether a magnet has a net moment or is an antiferromagnet in 82 of 96, made strong magnets' net moments 14% too large on average, and gave moments to 13 of 22 that have no magnetic order. Its competing phases and elements may have used any of our builds. Put on one zero, their energies agreed within 0.13 meV per atom in nine of ten, but about one magnetic run in fifty ended in another state."}, "notes": ["The moments are spins alone, and a site's is that within a sphere whose radius is about 0.4 of its atom's shortest bond.", "The values with spin–orbit coupling rest on a further run, with no atom moved and the spins started along c. All the others leave it out.", "r²SCAN puts the magnetic metals Cr, Fe and Co too low in energy beside many of their compounds, so one that has been made can seem unstable, most of all where that element is among its competing phases.", "Plain r²SCAN's moments in the antiferromagnetic metals that we tested were about right where the measured ones are large, but 1 to 2 μB too high where those are about 2 μB or less. Plain r²SCAN also gives moments, small or large, to many metals that have no magnetic order."], "caution": "Some of these results are doubtful; see the notes after them.", "values": {"magnetic_order": "antiferromagnetic", "kind_of_order_is_decided_in_this_method": true, "net_moment_μB_per_formula_unit": 0.0, "site_moments_μB": {"Co": [0.8, -0.8]}, "with_spin_orbit": {"sizes_of_spin_moments_μB": {"Co": 0.79}}, "without_it_on_the_same_k_points": {"sizes_of_spin_moments_μB": {"Co": 0.8}}, "list_of_orders": [{"order": "the ground state's order (spins opposed in all of the Co–Co pairs at 2.77 Å, none at 4.40 Å and all at 4.47 Å)", "energy_meV_per_magnetic_atom": -22}, {"order": "spins opposed in all of the Co–Co pairs at 2.77 Å, all at 4.40 Å and none at 4.47 Å", "energy_meV_per_magnetic_atom": -14.9}, {"order": "parallel spins (0.4 μB on Co)", "energy_meV_per_magnetic_atom": 0}, {"order": "spins opposed in half of the Co–Co pairs at 2.77 Å, half at 4.40 Å and half at 4.47 Å (0.4 μB on Co)", "energy_meV_per_magnetic_atom": 1.7}]}, "structure": {"cell": {"a": 5.561, "b": 8.815, "c": 8.943}, "sites": [["Hf", "8i", 0, 0, 0.1758], ["Zr", "8h", 0, 0.3249, 0], ["Co", "8f", 0.25, 0.25, 0.25]], "relaxed_in": "r²SCAN", "starting_structure": "a calculated one from the Open Quantum Materials Database"}, "ground_state": {"method": "r²SCAN", "program": "dft", "energy_above_hull_meV_per_atom": 87}, "notes_on_the_results": {"notes": ["By their coarse meshes of k-points, the list's energies can be several meV off.", "Spins are opposed in all of the Co–Co pairs at 2.78 Å. The spins form alternating (101) layers, 2.4 Å apart.", "This is the lowest state found from 11 collinear starts. The list's distances and energies, per Co, are from rougher runs with fewer k-points, on the structure relaxed from parallel spins. With the two compared states relaxed and with the full k-points, this state lies 23 meV per Co below parallel spins. The list leaves out further states, from +1.8 up."]}}